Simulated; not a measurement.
{"formula": "K3ZnB5O10", "space_group": "P2_1/c", "property": "effective masses", "method": {"name": "r²SCAN without spin–orbit coupling or phonons, as the bare bands' conductivity masses, averaged over each edge's carriers at 300 K", "program": "The DFT code and BoltzTraP2 26.3.1", "known_error": "We have no test on bands as narrow as its holes', whose masses depend strongly on the functional, and whose real carriers often hop as small polarons, while in our tests the electrons' masses of 12 semiconductors were 8% off HSE06's."}, "notes": ["A carrier's mass is the harmonic mean over directions.", "The distance to the next band is the least at one k-point, among the states within 0.1 eV of the edge.", "A density-of-states mass gives the effective density of states at 300 K, and can lie under the conductivity mass where a band isn't parabolic.", "Coordinates of k are in the reciprocal axes of the conventional cell.", "The remaining notes are on the crystal's structure and ground state.", "The gap in r²SCAN is typically 20 to 30% too narrow, by our tests."], "structure": {"cell": {"a": 7.688, "b": 19.146, "c": 8.062, "beta": 121.58}, "sites": [["K", "4e", 0.1581, 0.0789, 0.0123], ["K", "4e", 0.1775, 0.0625, 0.4647], ["K", "4e", 0.2643, 0.7455, 0.2234], ["Zn", "4e", 0.3283, 0.6064, 0.0041], ["B", "4e", 0.0743, 0.1973, 0.694], ["B", "4e", 0.325, 0.5767, 0.6602], ["B", "4e", 0.326, 0.5783, 0.3542], ["B", "4e", 0.3396, 0.2114, 0.3268], ["B", "4e", 0.4421, 0.1607, 0.8723], ["O", "4e", 0.1223, 0.6807, 0.8912], ["O", "4e", 0.1312, 0.2313, 0.222], ["O", "4e", 0.2226, 0.1468, 0.7565], ["O", "4e", 0.2468, 0.5527, 0.467], ["O", "4e", 0.2517, 0.5551, 0.172], ["O", "4e", 0.2588, 0.548, 0.7697], ["O", "4e", 0.3915, 0.1438, 0.3532], ["O", "4e", 0.4615, 0.6308, 0.7271], ["O", "4e", 0.4744, 0.6286, 0.4352], ["O", "4e", 0.4815, 0.2358, 0.8967]], "relaxed_in": "r²SCAN", "starting_structure": "a calculated one from the Materials Project"}, "values": {"electron_mass_mₑ": 0.58, "electron_masses_by_direction_mₑ": {"at 2° from c": 0.54, "across that direction": 0.6}, "electron_density_of_states_mass_mₑ": 0.57, "effective_density_of_conduction_states_at_300_K_per_cm3": 1.1e+19, "conduction_bottom_at": "Γ", "distance_to_the_next_conduction_band_eV": 0.16, "hole_mass_mₑ": 13, "hole_masses_by_direction_mₑ": {"at 12° from the normal to the bc plane": 9.2, "at 12° from c": 11, "along b": 42}, "hole_density_of_states_mass_mₑ": 12, "effective_density_of_valence_states_at_300_K_per_cm3": 1e+21, "valence_top_at": "near k = (0.15, 0.04, −0.34)", "distance_to_the_next_valence_band_eV": 0.0}, "ground_state": {"method": "r²SCAN", "program": "dft", "energy_above_hull_meV_per_atom": 3, "magnetic_order": "none"}, "run_times": {"this_property": ["r²SCAN single point with band energies, 7 runs (76 atoms, 12 k-points): from 12 s (bands at 1 k-point) to 3.8 min (bands at 320 k-points) on 16 vCPUs (AMD EPYC), summing to 13 min.", "BoltzTraP2, band interpolation and Boltzmann transport (76 atoms, 17 bands, 459 irreducible k-points): 14 s on 4 vCPUs (AMD EPYC).", "Together these used 3.5 vCPU-hours."]}}